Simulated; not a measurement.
{"formula": "K2LiRuF6", "space_group": "I4/mmm", "property": "relaxed structure and formation energy", "method": {"name": "r²SCAN", "program": "dft", "known_error": "On oxides and halides in our tests, it missed measured formation enthalpies by 0.07 eV per atom and volumes by 1% on average. Its competing phases and elements may have used any of our builds. Put on one zero, their energies agreed within 0.13 meV per atom in nine of ten, but about one magnetic run in fifty ended in another state."}, "notes": ["A learned potential took the relaxation's first steps, and DFT finished it. No distortion of lower symmetry was looked for, except any that an order of spins or orbitals brings, so the crystal may be unstable against one.", "The hull is built from a list of measured and predicted phases of these elements, in the same method. Most of those were relaxed by a learned potential and then loosely by DFT, which in a few left the potential's cell as it was.", "In our tests the cohesive energies of 22 transition metals missed by 0.4 eV per atom on average, and a compound carries its elements' errors in proportion.", "A label such as F1 counts that element's sites, in the structure's order.", "The formation energy is relative to bcc K, bcc Li, hcp Ru and F₂ molecules.", "Its gap is called direct or indirect in the zone of the magnetic cell, which is twice as large as the crystal's primitive cell and folds its bands.", "The calculation leaves out spin–orbit coupling, which is strong on Ru, and can change or remove the moments, and with them the order and any gap.", "r²SCAN can choose the wrong magnetic order, or give one to a crystal that really has none."], "caution": "Some of these results are doubtful; see the notes after them.", "values": {"formation_energy_eV_per_atom": -2.681, "energy_above_hull_meV_per_atom": 0, "cohesive_energy_eV_per_atom": 4.17, "band_gap_eV": 0.78, "gap_is_direct": false, "least_direct_gap_eV": 0.8, "density_g_per_cm3": 3.82, "volume_Å3_per_atom": 13.05, "magnetic_order": "antiferromagnetic", "kind_of_order_is_decided_in_this_method": true, "net_moment_μB_per_formula_unit": 0.0, "dimensions_of_bonding": 3, "is_polar": false, "nearest_neighbours_Å": {"Ru–F": 1.98, "Li–F": 2.02, "K–F": 2.83}, "neighbours": {"K": "12 F (4 at 2.83 and 8 at 2.86 Å) [KF₁₂ cuboctahedron]", "Li": "6 F (4 at 2.02 and 2 at 2.03 Å) [LiF₆ octahedron]", "Ru": "6 F (4 at 1.98 and 2 at 2.04 Å) [RuF₆ octahedron]", "F1": "1 Li at 2.03 Å, 1 Ru at 2.04 Å and 4 K at 2.83 Å", "F2": "1 Ru at 1.98 Å, 1 Li at 2.02 Å and 4 K at 2.86 Å"}, "shortest_distances_of_other_pairs_Å": {"K–Li": 3.49, "K–Ru": 3.49}, "lowest_mixture_of_other_formulas": [{"formula": "K2RuF6", "space_group": "P-3m1", "share_of_atoms": 0.675, "formation_energy_eV_per_atom": -2.597, "structure_is_by_analogy": true}, {"formula": "LiF", "space_group": "Fm-3m", "share_of_atoms": 0.2, "formation_energy_eV_per_atom": -3.171, "structure_is_from": "the Materials Project"}, {"formula": "KF", "space_group": "Fm-3m", "share_of_atoms": 0.1, "formation_energy_eV_per_atom": -2.929, "structure_is_from": "the Materials Project"}, {"formula": "Ru", "share_of_atoms": 0.025}], "energy_above_that_mixture_meV_per_atom": -1}, "structure": {"cell": {"a": 5.657, "c": 8.152}, "sites": [["K", "4d", 0, 0.5, 0.25], ["Li", "2a", 0, 0, 0], ["Ru", "2b", 0, 0, 0.5], ["F", "4e", 0, 0, 0.2492], ["F", "8h", 0.2527, 0.2527, 0]], "relaxed_in": "r²SCAN", "before_relaxation": {"source": "a calculated one from the Open Quantum Materials Database", "space_group": "I4/m", "cell": {"a": 5.605, "c": 8.003}, "sites": [["K", "4d", 0, 0.5, 0.25], ["Li", "2a", 0, 0, 0], ["Ru", "2b", 0, 0, 0.5], ["F", "4e", 0, 0, 0.2491], ["F", "8h", 0.2294, 0.2668, 0]]}}, "notes_on_the_results": {"notes": ["The crystal's relaxation began in space group I4/m with 10 atoms in the primitive cell, and ended within 0.03 Å of the higher symmetry of space group I4/mmm.", "Through its 6 F, Li shares corners with 6 Ru. Through its 6 F, Ru shares corners with 6 Li. That count leaves out K.", "Another structure of this formula, one from the Materials Project in space group Fm-3m, is level with the crystal, and has nearly the same volume.", "Without a U, the gap in r²SCAN of a compound with moments on an open d shell can be several times too narrow."]}, "run_times": {"relaxation_and_ground_state": ["The learned potential PET-MAD, first guess at the structure, which DFT may not use (10 atoms): 12 s on 4 vCPUs (Intel Xeon).", "r²SCAN single point, 6 runs: from 3 s (10 atoms, 108 k-points, light settings) to 16 s (10 atoms, 4×4×4 k-mesh, spin-polarised) on 4 vCPUs, summing to 49 s.", "r²SCAN single point, 3 runs (spin-polarised): from 4 s (20 atoms, 54 k-points, light settings) to 8 s (10 atoms, 8×8×8 k-mesh) on 16 vCPUs (AMD EPYC), summing to 18 s.", "r²SCAN relaxation, 5 runs (spin-polarised): from 9 s (10 atoms, 5×5×5 k-mesh, 10 steps) to 22 s (20 atoms, 216 k-points, 2 steps) on 16 vCPUs, summing to 72 s.", "r²SCAN single point with band energies, 2 runs (20 atoms, 216 k-points, spin-polarised): 19 s (bands at 36 k-points) and 21 s (bands at 162 k-points) on 16 vCPUs.", "Together these used 39 vCPU-minutes."]}}